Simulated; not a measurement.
{"formula": "RbSr2CoO4", "space_group": "Cmcm", "property": "effective masses", "method": {"name": "r²SCAN+U without spin–orbit coupling or phonons, as the bare bands' conductivity masses, averaged over each edge's carriers at 300 K", "program": "The DFT code and BoltzTraP2 26.3.1"}, "notes": ["A carrier's mass is the harmonic mean over directions.", "The distance to the next band is the least at one k-point, among the states within 0.1 eV of the edge.", "The moments are held in their order, which a real crystal may have lost at 300 K. Another order, even of nearly the same energy, can halve or double a heavy mass.", "Values are capped at 50 mₑ. A heavier mass is only rough, and the interpolation's noise can make it far too light.", "These masses can depend strongly on the U, and with the same U two codes differed by a quarter in one of our tests. Real carriers in such a crystal may hop as small polarons, which are left out.", "The remaining notes are on the crystal's structure and ground state.", "In our tests on oxides, the gap in r²SCAN with a U missed measured ones by 0.5 eV on average, and was about as often too wide as too narrow.", "r²SCAN+U can choose the wrong magnetic order, or give one to a crystal that really has none."], "caution": "Some of these results are doubtful; see the notes after them.", "values": {"electron_mass_mₑ": 35, "electron_masses_by_direction_mₑ": {"along c": 22, "along a": 31, "along b": "over 50"}, "electron_density_of_states_mass_mₑ": 16, "effective_density_of_conduction_states_at_300_K_per_cm3": 1.5e+21, "distance_to_the_next_conduction_band_of_its_spin_eV": 0.0, "hole_mass_mₑ": 5.7, "hole_masses_by_direction_mₑ": {"along a": 2.0, "along c": 38, "along b": "over 50"}, "hole_density_of_states_mass_mₑ": 12, "effective_density_of_valence_states_at_300_K_per_cm3": 1.1e+21, "distance_to_the_next_valence_band_of_its_spin_eV": 0.0}, "structure": {"cell": {"a": 3.539, "b": 12.776, "c": 12.348}, "sites": [["Rb", "4c", 0, 0.0791, 0.25], ["Sr", "8f", 0, 0.3717, 0.0405], ["Co", "4c", 0, 0.8079, 0.25], ["O", "4a", 0, 0, 0], ["O", "4c", 0, 0.384, 0.25], ["O", "8f", 0, 0.2538, 0.619]], "relaxed_in": "r²SCAN+U (U = 2.3 eV on Co)", "starting_structure": "a calculated one from the Alexandria database"}, "ground_state": {"method": "r²SCAN+U", "program": "dft", "energy_above_hull_meV_per_atom": 21, "magnetic_order": "antiferromagnetic"}, "notes_on_the_results": {"notes": ["Electrons: 22.1 mₑ along c, 31.4 along a and 130 along b, with a harmonic mean of 35.4. Their density-of-states mass, with all bands and valleys, is 15.5 mₑ. At the edge's own wavevector, the next band of its spin lies 0.04 eV higher. Among the states within 0.1 eV of the edge, that vertical distance falls to zero.", "Holes: 2.03 mₑ along a, 37.8 along c and 220 along b, with a harmonic mean of 5.72. Their density-of-states mass, with all bands and valleys, is 12.2 mₑ. Two bands of one spin meet at the edge, to within 5 meV.", "The gap of these bands, 1.65 eV, is well under HSE06's, 3.06, but HSE06 can overstate the gaps of such compounds, so either may be the nearer.", "The magnetic cell is twice as large as the crystal's primitive cell. That folds the bands, so the next band can be the same one, brought from another wavevector."], "on_the_method": {"known_error": "We have no test on magnets or on bands as narrow as its electrons' and holes', whose masses depend strongly on the functional and the U, and whose real carriers often hop as small polarons."}}, "run_times": {"this_property": ["r²SCAN+U single point with band energies, 5 runs (32 atoms, 96 k-points, spin-polarised): from 28 s (bands at 39 k-points) to 5.9 min (bands at 252 k-points) on 16 vCPUs, summing to 16 min.", "BoltzTraP2, band interpolation and Boltzmann transport (32 atoms, 24 bands, 334 irreducible k-points): 6 s on 4 vCPUs (Intel Xeon).", "Together these used 4.4 vCPU-hours."]}}